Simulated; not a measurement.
{"formula": "Ba5Pd2Sn", "space_group": "I4/mcm", "property": "magnetic moments under pressure", "method": {"name": "r²SCAN, from cells of slightly less and more volume with the shape and atoms relaxed, at 0 K", "program": "dft", "known_error": "In our tests of r²SCAN on three strongly magnetic metals, the net moment's fall with pressure was within 12% of the measured one in two of them, but three times too small in YFe₂, and in 29 crystals whose d ln m/d ln V was 1 or more, another meta-GGA found no magnetic order in half, and typically differed by a factor of two in the rest."}, "notes": ["The values leave out spin–orbit coupling."], "caution": "The crystal's structure or ground state is in some doubt; see the notes after the results.", "structure": {"cell": {"a": 8.75, "c": 15.824}, "sites": [["Ba", "4c", 0, 0, 0], ["Ba", "16l", 0.1701, 0.6701, 0.1378], ["Pd", "8h", 0.3833, 0.8833, 0], ["Sn", "4a", 0, 0, 0.25]], "relaxed_in": "r²SCAN", "starting_structure": "a calculated one from the Alexandria database"}, "values": {"log_moment_slope_with_log_volume": 1.55, "hydrostatic_bulk_modulus_GPa": 24.9}, "ground_state": {"method": "r²SCAN", "program": "dft", "energy_above_hull_meV_per_atom": 21, "magnetic_order": "ferromagnetic", "kind_of_order_is_decided_in_this_method": false}, "notes_on_the_results": {"notes": ["With 2% less and more volume (steps of 0.02 in ln V), and the shape and atoms relaxed, in the same magnetic order, the pressure changes by +0.52 and −0.48 GPa, which is a bulk modulus of 24.9 GPa. Each 1% of volume changes a by 0.29% and c by 0.42%.", "The integral of the spin density's size, which is 0.09 μB per atom, changes by −2.64% when squeezed and by +3.57% when stretched, so d ln m/d ln V is 1.55. The net moment changes by +0.050 and −0.054 μB per formula unit.", "The remaining notes are on the crystal's structure and ground state.", "The magnetic order is undecided, since a rougher run with opposed spins, which are slight within the atomic spheres, ended near or below parallel spins and wasn't followed up. DFT often gives a metal weak moments that the real one lacks, so this one's may not be real."]}, "run_times": {"this_property": ["r²SCAN relaxation in a fixed cell, 5 runs (16 atoms, 144 k-points, spin-polarised): from 42 s (1 step) to 3.5 min (3 steps) on 16 vCPUs (Intel Xeon), summing to 7.6 min."]}}